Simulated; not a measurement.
{"formula": "Zn2GaAsO6", "space_group": "C2/c", "property": "Seebeck coefficient against doping and temperature", "of": {"carriers": "electrons"}, "method": {"name": "Boltzmann equation at a constant relaxation time, on HSE06's bands with spin–orbit coupling, as our own script fitted them to its levels and r²SCAN's", "program": "The DFT code and BoltzTraP2 26.3.1", "known_error": "In our only tests with gaps over 1 eV in r²SCAN, on three oxides and TiCoSb, whose gaps reach 2.2 eV, it fell short of all 14 measured coefficients, typically by a third."}, "notes": ["BoltzTraP2 interpolated the bands from 361 k-points that symmetry leaves distinct, and misses further points near the edges by about 2 meV.", "Each mass is that of one parabolic band with as many electrons and the same conductivity or Seebeck coefficient.", "The values without an axis are for grains of all orientations side by side. In so low a symmetry the axes are the conductivity's principal ones, which are found anew at each doping and temperature.", "While one sign of carrier conducts, the coefficient depends on how the relaxation time changes with energy, and not on its length. The second set of values has scattering in proportion to the density of states, which in doped crystals missed measurements by more, nearly always falling short, and sometimes had the wrong sign.", "The highest power factor is sought among the dopings of 10¹⁷ to 10²¹ per cm³ that give the coefficient the carriers' own sign, and leave the Fermi level within 0.5 eV of the gap.", "Doping only moves the Fermi level in the static crystal's bands, which is crude at 10²¹ per cm³. Phonon drag and polarons are left out, and whether the crystal can be so doped or so heated isn't calculated.", "The remaining notes are on the crystal's structure and ground state.", "The gap in r²SCAN is typically 20 to 30% too narrow, by our tests."], "caution": "Some of these results are doubtful; see the notes after them.", "values": {"net_doping_per_cm3": [1e+18, 1e+19, 1e+20, 1e+21], "seebeck_coefficient_microvolt_per_K": {"300 K": [-332, -150, -41, null], "600 K": [-421, -229, -79, null], "900 K": [-475, -280, -112, null]}, "seebeck_coefficient_with_scattering_by_density_of_states_microvolt_per_K": {"300 K": [-284, -113, -23, null], "600 K": [-372, -184, -47, null], "900 K": [-424, -231, -72, null]}, "seebeck_coefficient_by_axis_microvolt_per_K": {"best conducting": {"300 K": [-332, -151, -41, null], "600 K": [-422, -230, -79, null], "900 K": [-476, -281, -113, null]}, "second": {"300 K": [-332, -150, -41, null], "600 K": [-421, -229, -79, null], "900 K": [-475, -280, -112, null]}, "third": {"300 K": [-332, -150, -40, null], "600 K": [-421, -229, -78, null], "900 K": [-474, -280, -112, null]}}, "conductivity_over_relaxation_time_1e18_per_ohm_m_s": {"300 K": [0.098, 0.97, 8.8, null], "600 K": [0.095, 0.94, 8.7, null], "900 K": [0.092, 0.91, 8.5, null]}, "conductivity_over_relaxation_time_by_axis_1e18_per_ohm_m_s": {"best conducting": {"300 K": [0.099, 0.98, 9.0, null], "600 K": [0.096, 0.96, 8.9, null], "900 K": [0.094, 0.93, 8.7, null]}, "second": {"300 K": [0.099, 0.98, 8.9, null], "600 K": [0.096, 0.95, 8.8, null], "900 K": [0.093, 0.92, 8.6, null]}, "third": {"300 K": [0.094, 0.93, 8.4, null], "600 K": [0.091, 0.9, 8.3, null], "900 K": [0.088, 0.87, 8.1, null]}}, "fermi_level_above_the_conduction_band_bottom_eV": {"300 K": [-0.03, 0.05, 0.26, null], "600 K": [-0.12, 0.01, 0.25, null], "900 K": [-0.23, -0.04, 0.24, null]}, "conductivity_mass_in_electron_masses": {"300 K": [0.29, 0.29, 0.32, null], "600 K": [0.3, 0.3, 0.32, null], "900 K": [0.31, 0.31, 0.33, null]}, "seebeck_mass_in_electron_masses": {"300 K": [0.28, 0.28, 0.29, null], "600 K": [0.29, 0.29, 0.29, null], "900 K": [0.29, 0.29, 0.3, null]}, "highest_power_factor_over_relaxation_time_1e10_W_per_m_K2_s": {"300 K": 2.2, "600 K": 6.0, "900 K": 11}, "doping_at_that_power_factor_per_cm3": {"300 K": 1e+19, "600 K": 4e+19, "900 K": 7e+19}, "seebeck_coefficient_at_that_power_factor_microvolt_per_K": {"300 K": -130, "600 K": -134, "900 K": -133}, "gap_of_these_bands_eV": 3.92}, "structure": {"cell": {"a": 9.515, "b": 8.683, "c": 5.108, "beta": 97.12}, "sites": [["Zn", "8f", 0.1846, 0.0968, 0.293], ["Ga", "4e", 0, 0.4123, 0.25], ["As", "4e", 0, 0.7642, 0.25], ["O", "8f", 0.102, 0.2611, 0.0728], ["O", "8f", 0.1066, 0.4097, 0.6214], ["O", "8f", 0.123, 0.1034, 0.6436]], "relaxed_in": "r²SCAN", "starting_structure": "a calculated one from the Alexandria database"}, "ground_state": {"method": "r²SCAN", "program": "dft", "energy_above_hull_meV_per_atom": 37, "magnetic_order": "none"}, "notes_on_the_results": {"notes": ["The bands are r²SCAN's, corrected by a fit to HSE06's own levels at 41 k-points. Near the edges the fit misses a point that is left out of it by about 6 meV, on average.", "The bands have a gap of 3.92 eV, against a gap of 2.67 eV in r²SCAN with spin–orbit coupling.", "Within 0.3 eV of their bottom, the conduction bands have minima at Γ (one valley).", "A null Seebeck coefficient at one doping is where the Fermi level would lie over 0.5 eV beyond the gap, which wasn't calculated."]}, "run_times": {"this_property": ["r²SCAN+SOC single point with band energies, 8 runs (20 atoms, 48 k-points): from 13 s (bands at 24 k-points) to 43 s (bands at 60 k-points) on 16 vCPUs, summing to 3.3 min.", "Gaussian-process model of a hybrid's correction to the bands, 3 runs: 2 to 4 s each on 4 vCPUs (AMD EPYC), summing to 8 s.", "HSE06+SOC single point with band energies, 4 runs (20 atoms, 24 k-points, light settings): from 99 s (bands at 9 k-points) to 2.4 min (bands at 6 k-points) on 32 vCPUs (Intel Xeon), summing to 8.1 min.", "BoltzTraP2, band interpolation and Boltzmann transport (20 atoms, 13 bands, 361 irreducible k-points): 10 s on 4 vCPUs (AMD EPYC).", "BoltzTraP2, band interpolation and search for valleys (20 atoms, 13 bands, 361 irreducible k-points): 5 s on 4 vCPUs (AMD EPYC).", "Together these used 5.2 vCPU-hours."]}}